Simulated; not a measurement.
{"formula": "CaAg2Ge", "space_group": "P4/nmm", "property": "band gap", "method": {"name": "HSE06, without phonons or spin–orbit coupling", "program": "dft", "known_error": "In our tests HSE06 closed several narrow gaps, of up to 0.3 eV, and an optical one of 0.75 eV. A zero can also be false where the real crystal has a lower symmetry."}, "structure": {"origin_choice": 2, "cell": {"a": 5.755, "c": 5.466}, "sites": [["Ca", "2a", 0.75, 0.25, 0], ["Ag", "4e", 0, 0, 0.5], ["Ge", "2c", 0.25, 0.25, 0.1972]], "relaxed_in": "r²SCAN", "starting_structure": "a calculated one from the Alexandria database"}, "values": {"band_gap_eV": 0.0}, "ground_state": {"method": "r²SCAN", "program": "dft", "energy_above_hull_meV_per_atom": 67, "band_gap_eV": 0.0, "magnetic_order": "none"}, "notes_on_the_results": {"notes": ["The valence and conduction bands overlap, by at least 0.51 eV."]}, "run_times": {"this_property": ["HSE06 single point with band energies (8 atoms, 5×5×5 k-mesh, bands at 5 k-points): 22 s on 16 vCPUs (AMD EPYC)."]}}